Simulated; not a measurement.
{"property": "adsorption energy", "adsorbate": "Hf(NEt2)4", "adsorbate_name": "tetrakis(diethylamido)hafnium", "adsorbate_formula": "C16H40HfN4", "surface": "bare Cu(111)", "series": ["Adsorption of compounds of Hf on bare Cu(111), changing the ligands", "Adsorption of Hf(NEt2)4 on the close-packed faces of bare metals, changing the metal", "Adsorption of Hf(NEt2)4 on the metals, nitrides and oxides that meet in selective deposition, changing the surface"], "definition": "The energy of the slab with one adsorbate, less those of the relaxed clean slab and the free adsorbate, so that a negative one means binding. It has no zero-point, thermal or spin–orbit term.", "method": "Plane-wave PAW DFT, with a dipole correction and Gaussian smearing of 0.2 eV, extrapolated to none. r²SCAN+rVV10 relaxed the slabs at a cutoff of 570 eV with a shifted 2×2 mesh, and their energies are single points with a shifted 3×3 mesh. rev-vdW-DF2 and vdW-DF2 each relaxed the lowest structure and its references again, with no search of its own (so a looser form may be lower in it) and with the slab scaled to its own lattice, at 510 eV (570 for vdW-DF2). The free adsorbate is in a box, at Γ with 0.01 eV of smearing, relaxed from a conformer that the learned potential OrbMol chose. The DFT code's cutoffs are the middle of a smooth edge, and its single points have its search for lower electronic states. The slab's runs have no spin.", "slab": "The slab was cut from the bulk crystal, with 4 atomic layers. The lowest 2 are held at the bulk's places. Its pattern was then repeated in a wider cell. Its cell has 108 Cu, and one adsorbate on one side, which is 0.67 per nm².", "search": "The learned potential PET-MAD with D3 and another learned potential proposed poses from 240 starts and 48 further moves. DFT took a few steps in 11 trials, and went on to relax 5. The search was for the whole molecule, and didn't look for its reactions, whose products may lie much lower. DFT also started from the structure that was found for Zr(NEt2)4 on the same slab, with its metal replaced. Starts were put in contact, so a barrier may lie between the gas and a structure here.", "known_errors": "Against 16 measured energies of NH₃ and small organic molecules on Cu, Ag, Au and Pt, r²SCAN+rVV10 failed our check. It missed them by 0.22 eV on average (31% of their mean), always binding too strongly, and changes between like cases by 0.22 eV (42%). The other methods' errors in the energies were 11% in rev-vdW-DF2, 34% in vdW-DF2 and 55% in RPBE (4 cases). None of those adsorbates had Hf. Against the RPA on its own structures, on Cu, Ru, Mo and TiN, r²SCAN+rVV10 bound molecules more strongly by 0.42 eV on average (44%, in 38 cases), and atoms and radicals by 0.45 eV (12%, in 17). rev-vdW-DF2 did so by 21% and 13%. In 70 random cases, two searches that were at least as thorough as this one differed by over 0.05 eV in five (by up to 1.2 eV, or about 50%), and in a sixth only one of them found a minimum with the molecule whole. So a lower structure is missed in a few per cent or more. In 25 cases, 1.3 to 2 times the area moved the energy by 0.02 eV on average (1%), and 0.19 at most. On ten metallic faces two more held layers moved CO's and O's energies by 0.06 eV on average (2%), and by 0.13 at most.", "adsorption_energy_eV": {"r²SCAN+rVV10": -1.72, "rev-vdW-DF2": -1.29, "vdW-DF2": -1.04}, "agreement": "The 3 functionals agree on the sign. They span 0.68 eV, or 40% of r²SCAN+rVV10's value.", "log10_of_the_desorption_rate_per_s": {"about": "Only an estimate, which takes the binding energy for the barrier. Its prefactor of 1e16 per second is assumed, and could be off by two or three powers of ten. Each 0.1 eV of error in the energy is about another, and r²SCAN+rVV10 mostly binds too strongly, so the true rate is probably higher, and may lie outside the range. A reaction may come first.", "150 °C": {"r²SCAN+rVV10": -4, "range_over_the_functionals": [-4, 4]}, "300 °C": {"r²SCAN+rVV10": 1, "range_over_the_functionals": [1, 7]}}, "in_r²SCAN+rVV10": {"geometry": {"about": "A bond here is a distance within 0.4 Å of the sum of two covalent radii, or 0.3 Å with H, and a partial one within about 0.7 Å.", "binding": "Its H is near enough to the surface's Cu for a long or partial bond.", "bonds_to_the_surface": {"adsorbate H (which had bonds to 1 C) to surface Cu": {"ang": [2.01], "bond_index_ICOBI": [0.04]}}, "height_of_its_lowest_C_over_the_outermost_Cu_ang": 2.9, "its_most_changed_bonds_free_and_adsorbed_ang": {"C–H": [[1.104, 1.131], [1.103, 1.125], [1.1, 1.114], [1.104, 1.117]], "Hf–N": [[2.051, 2.075], [2.04, 2.053], [2.041, 2.048], [2.036, 2.039]], "C–N": [[1.454, 1.432], [1.455, 1.465], [1.447, 1.439], [1.456, 1.45]]}, "largest_move_in_the_slab_but_for_H_ang": {"Cu": 0.03}, "shortest_distance_to_its_periodic_images_ang": 3.72}, "parts_of_the_energy_eV": {"straining_the_slab": 0.01, "straining_the_adsorbate": 0.33, "between_its_periodic_images_without_the_slab": -0.04, "joining_the_two_in_those_shapes": -2.02}, "rVV10's_term_within_the_whole_eV": -1.23, "bader_charges_e": {"net_on_the_adsorbate's_atoms": 0.02, "at_its_closest_bonds_before_and_after": {"adsorbate H (which had bonds to 1 C)": [-0.03, -0.05], "surface Cu": [-0.03, 0.0]}}, "dipole_of_the_free_adsorbate_debye": 0.57, "work_function_clean_and_covered_eV": [4.94, 3.97], "d_band_centre_of_the_clean_site_from_the_fermi_level_eV": {"Cu": -2.6}, "other_relaxed_structures": [{"binding": "Its H is near enough to the surface's Cu for a long or partial bond.", "closest_bonds": ["adsorbate H (which had bonds to 1 C) to surface Cu, 2.00 Å"], "energy_from_the_same_zero_eV": -1.66}, {"binding": "Its H is near enough to the surface's Cu for a long or partial bond.", "closest_bonds": ["adsorbate H (which had bonds to 1 C) to surface Cu, 2.01 Å"], "energy_from_the_same_zero_eV": -1.62}], "structure": {"about": "In Å, from the slab's nearest atom, with z along the outward normal.", "cell_ang": [[13.081, 0.0, 0.0], [-6.541, 11.329, 0.0], [0.0, 0.0, 30.0]], "adsorbate": ["Hf 3.25 1.37 3.98", "C 7.22 0.11 3.91", "C 5.98 0.23 3.04", "N 4.71 -0.03 3.68", "C 4.62 -1.34 4.33", "C 4.81 -2.53 3.40", "H 7.16 0.77 4.78", "H 7.38 -0.91 4.26", "H 8.10 0.40 3.33", "H 5.94 1.23 2.60", "H 6.12 -0.45 2.17", "H 5.34 -1.41 5.15", "H 3.63 -1.41 4.80", "H 4.11 -2.49 2.56", "H 5.82 -2.55 2.98", "H 4.65 -3.47 3.93", "C 2.22 3.17 7.47", "C 1.97 1.87 6.70", "N 3.14 1.34 6.01", "C 4.26 1.01 6.89", "C 3.94 -0.06 7.93", "H 1.29 3.57 7.86", "H 2.67 3.92 6.81", "H 2.90 3.02 8.31", "H 1.55 1.12 7.39", "H 1.19 2.05 5.95", "H 4.63 1.91 7.40", "H 5.08 0.66 6.26", "H 3.55 -0.96 7.45", "H 3.20 0.28 8.66", "H 4.84 -0.33 8.48", "C 6.41 4.05 3.51", "C 5.25 3.48 4.32", "N 4.03 3.22 3.54", "C 3.48 4.38 2.89", "C 3.04 5.52 3.79", "H 6.64 3.40 2.66", "H 6.19 5.04 3.12", "H 7.30 4.12 4.13", "H 5.03 4.15 5.16", "H 5.57 2.54 4.78", "H 2.62 4.05 2.28", "H 4.20 4.79 2.14", "H 3.89 5.96 4.33", "H 2.59 6.31 3.19", "H 2.31 5.18 4.53", "C 1.22 -1.39 3.30", "C 0.48 -0.08 3.09", "N 1.28 1.07 3.39", "C 0.58 2.32 3.22", "C -0.81 2.43 3.84", "H 2.15 -1.40 2.72", "H 0.61 -2.23 2.97", "H 1.46 -1.52 4.35", "H 0.14 -0.03 2.01", "H -0.45 -0.09 3.66", "H 0.47 2.56 2.13", "H 1.21 3.14 3.62", "H -1.16 3.46 3.75", "H -0.81 2.15 4.89", "H -1.53 1.80 3.31"], "nearest_atoms_of_the_slab": ["Cu 0.00 0.00 0.00", "Cu 0.01 2.52 0.00", "Cu 4.37 5.05 -0.01", "Cu 6.55 -1.26 -0.01", "Cu 2.18 3.78 -0.03", "Cu 4.37 -2.52 -0.01", "Cu 6.55 1.27 -0.02", "Cu 6.55 3.78 -0.01", "Cu 2.19 -1.27 -0.02", "Cu 4.35 0.00 0.00", "Cu 2.20 1.26 0.00", "Cu 0.00 -2.52 -0.02", "Cu 4.37 2.51 0.00", "Cu 2.18 6.31 -0.02", "Cu 6.55 -3.77 0.00", "Cu 0.00 5.04 -0.01", "Cu -2.18 -1.26 -0.01", "Cu -2.18 1.26 -0.01", "Cu 6.55 6.30 -0.01", "Cu 8.73 0.00 -0.01", "Cu 2.19 -3.78 -0.01", "Cu 8.73 2.52 0.00", "Cu 4.37 7.56 0.00", "Cu -2.18 3.78 0.00", "Cu 4.37 -5.04 0.00", "Cu 8.73 5.04 0.00"]}}, "as_the_other_functionals_relaxed_it": {"rev-vdW-DF2": {"lattice_longer_by_percent": 1.3, "distance_from_its_H_to_Cu_ang": 2.13}, "vdW-DF2": {"lattice_longer_by_percent": 5.4, "binding": "No atom of it is within bonding distance of the surface, and it has no ordinary hydrogen bond.", "distance_from_its_H_to_Cu_ang": 2.41}}, "orbital_levels_from_the_vacuum_eV": {"about": "An empty level within 1.2 eV of the vacuum is left out.", "r²SCAN+rVV10": {"free_adsorbate": {"highest_filled": -4.54}}}, "runs_below": "They are those on the slab with its adsorbate, and any that ran out of memory. The references' had like inputs, and are left out with their warnings. The first steps were stopped after six on purpose, which the DFT code can call a failure.", "run_times": ["relaxations with a learned potential, and not DFT (169 atoms): 74 s on one shared H100.", "search for poses with the learned potential PET-MAD-S 1.6.0 and D3 (169 atoms): 3,244 s on 16 vCPUs (AMD EPYC).", "run in the DFT code that needed more memory, 11 runs: 37 to 335 s each on 8 vCPUs (AMD EPYC, Intel Xeon).", "r²SCAN+rVV10 first steps from several poses in the DFT code, 3 runs (169 atoms): 1,275 to 2,395 s each on 16 vCPUs (AMD EPYC).", "r²SCAN+rVV10 relaxation, 5 runs (169 atoms): 458 to 1,279 s each on 16 vCPUs (AMD EPYC, Intel Xeon).", "run in the DFT code that needed more memory: 721 s on 16 vCPUs (AMD EPYC).", "r²SCAN+rVV10 single point (169 atoms): 639 s on 32 vCPUs (AMD EPYC).", "r²SCAN+rVV10 single point, 4 runs (169 atoms): 631 to 843 s each on 16 vCPUs (AMD EPYC, Intel Xeon).", "rev-vdW-DF2 relaxation (169 atoms): 641 s on 16 vCPUs (AMD EPYC).", "rev-vdW-DF2 single point (169 atoms): 99 s on 32 vCPUs (AMD EPYC).", "vdW-DF2 relaxation (169 atoms): 797 s on 16 vCPUs (AMD EPYC).", "vdW-DF2 single point (169 atoms): 140 s on 32 vCPUs (AMD EPYC)."]}